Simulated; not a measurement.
{"formula": "K2Zn3SiAs4", "space_group": "C222", "property": "band gap", "method": {"name": "HSE06, without phonons or spin–orbit coupling, but for the values that name the coupling", "program": "dft", "known_error": "In our tests on 27 semiconductors to which it gave under 1 eV, HSE06 missed the measured gap by 0.2 eV on average."}, "notes": ["In our tests on 16 gaps under 4 eV, HSE06 with the coupling was 0.2 eV narrower than measured on average, and it can be 1 eV narrower in an ionic crystal.", "Coordinates of k are in the reciprocal axes of the conventional cell."], "structure": {"cell": {"a": 5.713, "b": 14.348, "c": 5.692}, "sites": [["K", "4k", 0.25, 0.25, 0.2471], ["Zn", "2a", 0, 0, 0], ["Zn", "2b", 0, 0.5, 0], ["Zn", "2c", 0.5, 0, 0.5], ["Si", "2d", 0, 0, 0.5], ["As", "8l", 0.234, 0.1051, 0.7339]], "relaxed_in": "r²SCAN", "starting_structure": "a calculated one from the Materials Project"}, "values": {"band_gap_eV": 0.97, "gap_type": "direct", "valence_top_at": "Γ", "conduction_bottom_at": "Γ", "least_direct_gap_eV": 0.97, "band_gap_with_spin_orbit_eV": 0.9}, "ground_state": {"method": "r²SCAN", "program": "dft", "energy_above_hull_meV_per_atom": 30, "band_gap_eV": 0.59, "magnetic_order": "none"}, "notes_on_the_results": {"notes": ["The valence bands are as high at the zone-boundary point k = (0, 1, 0), to within 0.01 eV.", "The gap with spin–orbit coupling is HSE06's, less the 0.07 eV that the coupling takes from the gap in r²SCAN on this structure."]}, "run_times": {"this_property": ["HSE06 single point with band energies (10 atoms, 90 k-points, bands at 5 k-points): 72 s on 16 vCPUs (AMD EPYC).", "r²SCAN+SOC single point with band energies (10 atoms, 64 k-points, with a search for the band edges over many further k-points): 19 s on 16 vCPUs (AMD EPYC).", "Together these used 24 vCPU-minutes.", "Of these, the runs added for a study of the band edges with spin–orbit coupling (methods run: r²SCAN+SOC) used 5.1 vCPU-minutes.", "A calculation may also rest on runs that weren't added for it."]}}